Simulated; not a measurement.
{"formula": "Ga0.35In0.65TaO4", "space_group": "P2/c", "property": "random alloy", "of": {"alloy": "Ga1-xInxTaO4", "x": 0.65}, "method": {"name": "r²SCAN on a special quasirandom cell of 120 atoms, at 0 K and without the entropy of mixing; the gap is HSE06's without spin–orbit coupling, self-consistent on one k-point, plus what a dense mesh adds in the end members, and with degenerate band edges averaged", "program": "The DFT code, and icet 4.0 for the arrangement", "known_error": "In our tests on 35 oxides of early transition metals to which it gave over 4 eV, HSE06's gap was always wider than the measured one, mostly an edge of absorption, by 1.0 eV on average; in 15 alloys, mostly of tetrahedral semiconductors, its bowing was 0.2 eV off on average."}, "notes": ["A point with no name holds a band edge of an end member, and in the alloy may lie on a valley's slope.", "In our tests two codes' mixing energies differed by up to 1.3 meV per atom, which here would be 0.03 eV in the interaction parameter.", "The distances are means over each shared site's 6 nearest atoms.", "Our list of phases has no other structure of this formula, so none was compared.", "Coordinates of k are in the reciprocal axes of the conventional cell."], "values": {"band_gap_eV": 5.27, "band_gap_with_spin_orbit_eV": 5.26, "gap_type": "indirect", "valence_top_at": "near k = (0.33, 0, 0.26)", "conduction_bottom_at": "near k = (0.12, 0.01, −0.45)", "least_direct_gap_eV": 5.57, "gaps_to_the_conduction_edge_at_other_points_eV": {"near k = (0.29, 0.49, 0.35)": 5.51, "zone-boundary point k = (0, 0.5, 0)": 5.6, "Γ": 5.7}, "bowing_at_this_x_eV": 0.1, "end_members_gaps_in_this_structure_eV": {"GaTaO4": 5.17, "InTaO4": 5.32}, "mixing_energy_meV_per_atom": 12.1, "interaction_parameter_eV_per_shared_site": 0.32, "formation_energy_eV_per_atom": -2.639, "density_g_per_cm3": 8.23, "volume_Å3_per_atom": 11.56, "volume_above_vegards_law_percent": 0.1, "mean_nearest_neighbour_distances_Å": {"Ga–O": 2.02, "In–O": 2.16}}, "structure": {"cell": {"a": 4.746, "b": 5.731, "c": 5.101, "beta": 89.12}, "sites": [[{"Ga": 0.35, "In": 0.65}, "2e", 0, 0.1723, 0.25], ["Ta", "2f", 0.5, 0.6753, 0.25], ["O", "4g", 0.2364, 0.1183, 0.9075], ["O", "4g", 0.2809, 0.3932, 0.4315]], "relaxed_in": "r²SCAN", "starting_structure": "one between the relaxed GaTaO4 and InTaO4, both begun in the structure of GaTaO4, which is a calculated one from the Materials Cloud three-dimensional crystals database, as copied in the data set Massive Atomic Diversity"}, "ground_state": {"method": "r²SCAN", "program": "dft", "energy_above_hull_meV_per_atom": 12}, "notes_on_the_results": {"notes": ["The bowing is of the gap from near k = (0.33, 0, 0.26) to near k = (0.12, 0.01, −0.45), which is 5.24 eV in GaTaO4 and 5.32 in InTaO4.", "The structure is the supercell's average, in GaTaO4's symmetry, and the atoms lie up to 0.15 Å from its sites. A learned potential took the relaxation's first steps, and DFT finished it.", "The formation energy is relative to α-Ga, tetragonal In, bcc Ta and O₂ molecules."]}, "run_times": {"this_property": ["r²SCAN single point, 7 runs (12 atoms): from 3 s (48 k-points) to 36 s (300 k-points) on 4 vCPUs, summing to 1.8 min.", "r²SCAN relaxation, 2 runs (12 atoms, 72 k-points, 6 steps): 8 to 10 s each on 4 vCPUs (AMD EPYC).", "r²SCAN relaxation (120 atoms, 2×2×2 k-mesh, 4 steps): 71 s on 16 vCPUs (AMD EPYC).", "r²SCAN single point with band energies, 3 runs: from 8 s (12 atoms, 72 k-points, bands at 149 k-points) to 40 s (120 atoms, 1 k-point, bands at 8 k-points) on 16 vCPUs (AMD EPYC), summing to 57 s.", "r²SCAN single point with band energies, 6 runs (12 atoms): from 7 s (72 k-points, bands at 85 k-points) to 11 s (72 k-points, bands at 99 k-points) on 4 vCPUs, summing to 49 s.", "r²SCAN+SOC single point with band energies (12 atoms, 48 k-points, bands at 16 k-points): 6 s on 16 vCPUs (AMD EPYC).", "r²SCAN+SOC single point with band energies, 2 runs (12 atoms, 10 k-points, bands at 6 k-points): 12 to 13 s each on 4 vCPUs (AMD EPYC).", "The learned potential PET-MAD, first guess at the structure, which DFT may not use (12 atoms): 19 s on 4 vCPUs (AMD EPYC).", "The learned potential PET-MAD, relaxations of the shaken end members, with the choice of their supercell (120 atoms): 58 s on 4 vCPUs (AMD EPYC).", "HSE06 single point with band energies, 4 runs (12 atoms, bands at 6 k-points): from 20 s (10 k-points) to 23 s (36 k-points) on 16 vCPUs (AMD EPYC), summing to 87 s.", "icet and the learned potential PET-MAD, search for a special quasirandom structure, and its relaxation to start DFT from (120 atoms): 55 s on 4 vCPUs (AMD EPYC).", "HSE06 single point with unfolded bands (120 atoms, 1 k-point, bands at 6 k-points): 41 min on 16 vCPUs (AMD EPYC).", "Together these used 12 vCPU-hours.", "Of these, the runs added for a random alloy's supercell (methods run: r²SCAN, a learned potential, HSE06, r²SCAN+SOC) used 12 vCPU-hours.", "A calculation may also rest on runs that weren't added for it.", "Its runs, timed or not, include those on its pure end members."]}}